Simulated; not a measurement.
{"material": "amorphous Co₈₃B₁₇", "nominal_atomic_percent": {"B": 17.0, "Co": 83.0}, "how_its_cells_were_made": "The learned potential PET-OMat-S 1.0 cooled 4 melts of about 100 atoms (starting temperature 2500 to 2700 K) at 68 to 74 K/ps, with its pressure corrected to DFT's, to 45% of their starting temperature, and then to 300 K in a few ps. VASP, in r²SCAN at one k-point, with collinear spin from a ferromagnetic start, then relaxed each glass's atoms and volume at 0 K. So fast a quench leaves more disorder than a real glass has, and the composition may really crystallise or unmix.", "cell": "Number 2 of 4. One cell's values scatter about the glass's.", "atoms_in_the_cell": {"B": 17, "Co": 83}, "structure": {"method": "A learned potential's quench, relaxed in r²SCAN by VASP.", "cubic_cell_side_angstrom": 9.979, "positions_angstrom": {"B": [[2.34, 7.22, 0.92], [5.19, 7.25, 7.99], [9.78, 2.88, 3.8], [6.49, 2.78, 8.59], [2.55, 2.5, 8.46], [9.64, 1.52, 8.71], [1.48, 7.72, 4.76], [4.28, 4.52, 6.98], [8.3, 5.97, 1.59], [4.29, 9.96, 6.12], [4.28, 0.65, 1.58], [9.81, 7.61, 8.3], [1.09, 5.47, 6.66], [3.25, 3.81, 1.43], [7.22, 2.05, 5.68], [9.26, 8.06, 6.61], [7.29, 8.89, 9.89]], "Co": [[7.74, 0.48, 8.73], [9.34, 4.52, 0.57], [0.08, 1.13, 0.77], [3.96, 7.31, 9.64], [0.07, 0.75, 3.11], [9.39, 8.94, 9.81], [1.68, 8.02, 9.13], [6.92, 4.78, 0.61], [5.93, 2.85, 4.27], [2.34, 0.83, 2.08], [1.33, 2.89, 2.04], [7.76, 8.2, 7.94], [0.21, 6.9, 1.03], [5.24, 5.22, 8.62], [5.54, 9.19, 8.76], [1.96, 6.79, 2.93], [5.77, 8.57, 6.45], [7.92, 1.7, 3.79], [9.89, 9.76, 7.56], [7.9, 0.03, 6.2], [5.78, 8.24, 3.89], [5.67, 8.91, 1.21], [7.86, 0.47, 1.34], [5.91, 0.6, 2.73], [1.86, 9.31, 3.71], [1.61, 5.07, 1.07], [3.59, 0.77, 7.98], [9.93, 6.4, 4.94], [7.76, 4.49, 8.37], [9.89, 8.03, 3.1], [4.65, 6.4, 6.15], [7.58, 4.42, 2.97], [2.43, 5.93, 5.26], [2.96, 6.14, 7.79], [6.34, 5.45, 4.74], [4.5, 2.91, 8.17], [9.93, 4.99, 2.95], [1.18, 1.86, 7.15], [3.72, 8.34, 2.32], [9.08, 6.09, 7.07], [9.92, 9.18, 5.15], [6.76, 6.17, 7.07], [5.66, 1.28, 9.96], [4.26, 6.34, 3.7], [1.53, 0.5, 9.15], [9.87, 3.88, 7.32], [3.21, 2.05, 0.31], [7.69, 7.67, 5.47], [8.51, 6.49, 9.5], [0.84, 4.04, 5.08], [3.88, 0.36, 4.01], [3.52, 8.45, 7.49], [1.24, 7.58, 6.76], [1.95, 2.03, 4.43], [6.34, 7.03, 9.74], [8.32, 3.91, 5.3], [6.58, 2.58, 1.83], [5.2, 4.43, 2.68], [3.53, 8.19, 5.07], [8.05, 6.65, 3.51], [3.45, 9.52, 0.08], [3.87, 5.82, 1.35], [0.85, 5.62, 8.78], [2.12, 0.0, 6.03], [7.95, 9.32, 3.61], [2.43, 3.88, 6.93], [4.15, 4.23, 4.98], [9.64, 1.65, 5.45], [6.09, 6.57, 2.14], [3.01, 4.4, 9.33], [6.18, 3.67, 6.61], [6.01, 0.48, 4.99], [3.98, 2.43, 2.79], [1.27, 8.98, 1.35], [4.03, 2.03, 5.78], [2.57, 4.5, 3.29], [8.22, 2.28, 7.36], [8.11, 2.52, 9.81], [0.88, 3.04, 9.47], [5.03, 3.57, 0.42], [8.95, 2.74, 1.99], [7.96, 8.0, 1.59], [5.92, 1.13, 7.27]]}}, "density": {"method": "The volume that VASP's r²SCAN gave after the learned potential's quench.", "known_error": "Against 31 measured amorphous metals it was 3% high on average, and its root-mean-square error in a change was 9%.", "g_per_cm3": 8.48}}